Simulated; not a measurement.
{"formula": "LiMgBi", "space_group": "F-43m", "property": "phonon spectrum", "method": {"name": "harmonic phonons by finite displacements in r²SCAN+rVV10", "program": "The DFT code for the forces and phonopy 4.13 for the interpolation, with our own scripts for the force constants and sums", "known_error": "In our tests of r²SCAN on insulators without moments, the highest optical frequency at Γ, without any longitudinal shift, was typically 1.3% from the measured one (91 crystals) and the entropy at 298 K 1.2% (62), with nine in ten within about 6 and 4%, but one soft polar mode was 30% too low."}, "notes": ["The force constants are from frozen waves at 8 distinct wavevectors, on a superlattice that is at least 19 Å across.", "The LO–TO splitting is from Born charges and ε∞ found by perturbation theory with r²SCAN.", "The optical frequencies at Γ are without the shift of the longitudinal modes.", "The sums over the modes are given whether or not the crystal survives to each temperature, and leave out anharmonicity and thermal expansion.", "An instability between the calculated wavevectors could be missed, as could a weak one to a uniform strain.", "The Debye temperature is that of a Debye spectrum with the same mean frequency, and can lie far from the usual one, which rests on the sound waves.", "The dispersion's lines are in the reciprocal axes of the conventional cell, and run from Γ up to the wave that doubles the primitive cell. A point with * is interpolated, which is least sure for the lowest branches, and can make a real mode imaginary. At ζ = 0 the longitudinal modes have their shift for that direction.", "The vibrations are calculated without spin–orbit coupling, which can shift them with such heavy atoms.", "The remaining notes are on the crystal's structure and ground state.", "The ground state's two gaps alone don't show whether spin–orbit coupling has inverted the bands.", "Without spin–orbit coupling, the gap in r²SCAN+rVV10 of a compound of Pb, Bi or Po can be far wider than the real one, as it is in PbTe and Bi₂Te₃.", "With spin–orbit coupling a gap in r²SCAN+rVV10 is usually too narrow, unless the bands are inverted, so it needn't be nearer the real one than the gap without."], "structure": {"cell": {"a": 6.751}, "sites": [["Li", "4a", 0, 0, 0], ["Mg", "4b", 0.5, 0.5, 0.5], ["Bi", "4c", 0.25, 0.25, 0.25]], "relaxed_in": "r²SCAN+rVV10", "starting_structure": "a calculated one from the Materials Project"}, "values": {"has_imaginary_modes": false, "highest_frequency_cm-1": 339, "optical_frequencies_at_gamma_cm-1": [204, 204, 204, 267, 267, 267], "highest_longitudinal_frequency_at_gamma_cm-1": 279, "frequencies_at_zone_boundary_cm-1": {"L": [42, 42, 87, 208, 208, 219, 258, 258, 303], "X": [57, 57, 91, 184, 184, 191, 262, 262, 339]}, "dispersion_cm-1": {"(ζ, 0, 0)": {"ζ = 0": [0, 0, 0, 204, 204, 237, 267, 267, 279], "ζ = 1/4*": [27, 27, 42, 199, 199, 236, 267, 267, 283], "ζ = 1/2": [46, 46, 71, 193, 193, 222, 261, 261, 301], "ζ = 3/4*": [55, 55, 86, 187, 187, 200, 260, 260, 328], "ζ = 1": [57, 57, 91, 184, 184, 191, 262, 262, 339]}, "(ζ, ζ, 0)": {"ζ = 0": [0, 0, 0, 204, 204, 237, 267, 267, 279], "ζ = 1/4*": [32, 38, 57, 197, 209, 229, 259, 269, 286], "ζ = 1/2": [50, 62, 80, 193, 203, 210, 257, 260, 296], "ζ = 3/4*": [56, 70, 84, 186, 191, 196, 259, 260, 314], "ζ = 1": [57, 57, 91, 184, 184, 191, 262, 262, 339]}, "(ζ, ζ, ζ)": {"ζ = 0": [0, 0, 0, 204, 204, 237, 267, 267, 279], "ζ = 1/8*": [21, 21, 40, 205, 205, 231, 265, 265, 284], "ζ = 1/4": [35, 35, 69, 206, 206, 219, 260, 260, 297], "ζ = 3/8*": [41, 41, 83, 207, 207, 216, 258, 258, 303], "ζ = 1/2": [42, 42, 87, 208, 208, 219, 258, 258, 303]}}, "density_of_states": {"bin_width_cm-1": 20, "percent_of_modes": [0, 2, 15, 9, 8, 0, 0, 0, 0, 19, 13, 2, 10, 12, 6, 4, 1]}, "mean_frequency_cm-1": 179, "mean_frequency_by_element_cm-1": {"Li": 260, "Mg": 203, "Bi": 73}, "debye_temperature_of_the_mean_frequency_K": 343, "widest_gap_cm-1": 91, "branch_groups": [{"branches": 3, "range_cm-1": [0, 91], "kinetic_energy_percent": {"Bi": 93}}, {"branches": 3, "range_cm-1": [182, 237], "kinetic_energy_percent": {"Mg": 80, "Li": 14}}, {"branches": 3, "range_cm-1": [252, 339], "kinetic_energy_percent": {"Li": 85, "Mg": 14}}], "zero_point_energy_meV_per_atom": 33.3, "vibrational_free_energy_meV_per_atom": {"50 K": 32, "100 K": 28, "200 K": 8, "298 K": -23, "600 K": -159, "1000 K": -399}, "vibrational_entropy_J_per_K_mol_atoms": {"50 K": 5.1, "100 K": 12.6, "200 K": 25.3, "298 K": 34.2, "600 K": 51.0, "1000 K": 63.6}, "isochoric_heat_capacity_J_per_K_mol_atoms": {"50 K": 7.5, "100 K": 14.7, "200 K": 21.2, "298 K": 23.1, "600 K": 24.5, "1000 K": 24.8}, "isochoric_specific_heat_at_298_K_J_per_g_K": 0.289, "mean_on_site_force_constant_N_per_m": {"Li": 28, "Mg": 63, "Bi": 89}, "rms_displacement_along_one_axis_at_298_K_Å": {"Li": 0.151, "Mg": 0.121, "Bi": 0.106}, "rms_displacement_along_one_axis_at_0_K_Å": {"Li": 0.099, "Mg": 0.063, "Bi": 0.037}}, "ground_state": {"method": "r²SCAN+rVV10", "program": "dft", "energy_above_hull_meV_per_atom": 0, "magnetic_order": "none"}, "notes_on_the_results": {"notes": ["The zone's boundary is listed only where a wave doubles the cell. The softest mode there has 91% of its kinetic energy on Bi, and moves the atoms mostly across the wavevector. Bi moves furthest."]}, "run_times": {"this_property": ["r²SCAN+rVV10 single point, 3 runs (3 atoms, 8×8×8 k-mesh): 8 to 17 s each on 4 vCPUs (AMD EPYC), summing to 41 s.", "r²SCAN+rVV10 single point, 21 runs: from 7 s (6 atoms, 256 k-points) to 25 s (12 atoms, 128 k-points) on 16 vCPUs (AMD EPYC), summing to 4.8 min.", "r²SCAN DFPT permittivity and Born charges with their ground state (3 atoms, 7×7×7 k-mesh, 11×11×11 k-mesh for the density and further k-points of its own for the field's response): 21 s on 4 vCPUs (AMD EPYC).", "phonopy, phonon spectrum and thermal properties from given force constants (3 atoms): 2 s on 4 vCPUs (Intel Xeon).", "phonopy, phonon density of states from given force constants (3 atoms): 3 s on 4 vCPUs (Intel Xeon).", "phonopy, phonon dispersion from given force constants (3 atoms): 4 s on 4 vCPUs (Intel Xeon).", "Together these used 81 vCPU-minutes."]}}